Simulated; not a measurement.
{"formula": "Rb4OI2", "space_group": "I4/mmm", "property": "electric field gradients and quadrupole couplings", "method": {"name": "r²SCAN+rVV10", "program": "dft", "known_error": "In our tests on 74 crystals, 83 quadrupole couplings of various elements lay typically 10% from the measured ones, and within 25% four times in five, though small ones can be far off."}, "notes": ["The gradients are for atoms at rest. Vzz is the tensor's principal value of largest size. A coupling is the size of eQVzz/h, for the isotope's tabulated quadrupole moment Q (Stone, IAEA, INDC(NDS)-0833, 2021). A site's number counts its element's sites in the structure's order.", "Spin–orbit coupling is left out, which can move the gradients at and beside I. In our tests it moved some heavy elements' by next to nothing, and Bi's in Bi₂Se₃ by over half.", "The remaining notes are on the crystal's structure and ground state.", "The gap in r²SCAN+rVV10 is typically 20 to 30% too narrow, by our tests."], "structure": {"cell": {"a": 5.489, "c": 18.059}, "sites": [["Rb", "4c", 0, 0.5, 0], ["Rb", "4e", 0, 0, 0.1486], ["O", "2a", 0, 0, 0], ["I", "4e", 0, 0, 0.3548]], "relaxed_in": "r²SCAN+rVV10", "starting_structure": "a calculated one from the Materials Project"}, "values": {"sites": {"Rb1": {"Vzz_1e21_V_per_m2": -18.1, "asymmetry": 0.07, "isotope": "87Rb", "quadrupole_coupling_size_MHz": 58.5, "highest_NQR_line_MHz": 29.3}, "Rb2": {"Vzz_1e21_V_per_m2": -9.47, "asymmetry": 0.0, "isotope": "87Rb", "quadrupole_coupling_size_MHz": 30.6, "highest_NQR_line_MHz": 15.3}, "O": {"Vzz_1e21_V_per_m2": 0.62, "asymmetry": 0.0, "isotope": "17O", "quadrupole_coupling_size_MHz": 0.386, "highest_NQR_line_MHz": 0.116}, "I": {"Vzz_1e21_V_per_m2": -2.58, "asymmetry": 0.0, "Vzz_axis": "along c (towards a neighbouring Rb)", "isotope": "127I", "quadrupole_coupling_size_MHz": 42.9, "highest_NQR_line_MHz": 12.9}}}, "ground_state": {"method": "r²SCAN+rVV10", "program": "dft", "energy_above_hull_meV_per_atom": 0, "magnetic_order": "none"}, "notes_on_the_results": {"notes": ["By Löwdin's projections, I's p orbital along the axis of Vzz holds 1.91 electrons, and the two across it 1.90 each on average. These counts move charge from anions to cations, so they compare only between sites with like neighbours, and to about 0.03 electron. In our tests an imbalance of under 0.2 electron followed the gradient poorly."]}, "run_times": {"this_property": ["r²SCAN+rVV10 single point with electric field gradients (7 atoms, 147 k-points): 17 s on 4 vCPUs (Intel Xeon).", "r²SCAN+rVV10 single point (7 atoms, 147 k-points): 22 s on 4 vCPUs (Intel Xeon).", "Together these used 2.6 vCPU-minutes."]}}